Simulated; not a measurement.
{"formula": "SrH2", "space_group": "P6_3/mmc", "property": "refractive index and optical absorption", "method": {"name": "r²SCAN by independent particles, moved to HSE06's gap, without excitons, local fields, phonons or spin–orbit coupling", "program": "dft", "known_error": "In our tests on 54 crystals with direct gaps over 1.2 eV, it missed the refractive index measured below the gap by 3% on average, while Abbe numbers were about a quarter too high, and absorption near the edge was often only half the measured."}, "notes": ["The onsets share the error of HSE06's gap. In our tests on 150 semiconductors to which it gave 1 to 4 eV, HSE06 missed the measured gap by 0.3 eV on average, and was up to about 1 eV too narrow in ionic ones.", "Coordinates of k are in the reciprocal axes of the conventional cell.", "The remaining notes are on the crystal's structure and ground state.", "A real form can lie above another if it is made at high pressure or temperature. DFT can also misrank two forms, as r²SCAN puts rutile above anatase, and hcp Co above bcc.", "The gap in r²SCAN is typically 20 to 30% too narrow, by our tests."], "caution": "Some of these results are doubtful; see the notes after them.", "structure": {"cell": {"a": 4.107, "c": 5.698}, "sites": [["Sr", "2c", "1/3", "2/3", 0.25], ["H", "2a", 0, 0, 0], ["H", "2d", "1/3", "2/3", 0.75]], "relaxed_in": "r²SCAN", "starting_structure": "a calculated one from the Materials Project"}, "values": {"refractive_index_at_long_wavelengths": 2.01, "electronic_permittivity": 4.04, "refractive_index_at_589_nm": 2.09, "refractive_index_at_589_nm_by_polarisation": {"across c": 2.12, "along c": 2.04}, "birefringence_at_long_wavelengths": 0.068, "birefringence_at_589_nm": 0.084, "abbe_number": null, "onset_of_direct_absorption_at_1_per_μm_eV": 3.97, "onset_above_band_gap_eV": 1.8, "onset_of_direct_absorption_at_10_per_μm_eV": 4.08, "direct_absorption_at_589_nm_per_μm": 0, "efficiency_of_an_ideal_solar_cell_0.5_μm_thick_by_direct_absorption_percent": 0.0}, "ground_state": {"method": "r²SCAN", "program": "dft", "energy_above_hull_meV_per_atom": 45, "magnetic_order": "none"}, "notes_on_the_results": {"notes": ["Every transition is moved up by 0.46 eV, which makes the least direct gap 3.97 eV, as in HSE06. The band gap in HSE06 is 2.17 eV, and without phonons nothing is absorbed between the two.", "The transition across r²SCAN's least direct gap, at a point near k = (0, 0, 0.2), is allowed: its Kane energy 2|p|²/m is 10.53 eV, as a mean over polarisations (16 across c and 0.00 along c). That is summed over the 2 transitions within about 0.03 eV of the lowest.", "Some polarisation reaches 1 per μm at 3.97 eV, and at 4.70 eV all of them do, a spread of 0.73 eV. By axis, it is first reached at 3.97 eV across c and 4.70 eV along c.", "Up to 11 eV, the mean ε₂, smoothed by 0.1 eV, has peaks of 9.5 at 6.1 eV and 3.0 at 9.4 eV.", "The mean index rises by 0.0653 from 656 to 486 nm, for an Abbe number of 16.7, which doesn't count, since with phonons the crystal would absorb some of that light across its indirect gap.", "Sunlight (AM1.5G) offers 11.1 mA/cm² above the band gap of 2.17 eV, of which a film 500 nm thick on a mirror, with no reflection at its front, absorbs 0.0 by direct transitions. With only the radiative loss of a perfect absorber with that gap, a film's efficiency would be 0.0%. With so indirect a gap a real film also absorbs with a phonon's help, as silicon does, and could be far more efficient.", "The remaining notes are on the crystal's structure and ground state.", "The crystal's relaxation began in space group Cmcm with 6 atoms in the primitive cell, and ended within 0.03 Å of the higher symmetry of space group P6_3/mmc.", "The crystal lies 45 meV per atom above another structure of this formula, a measured one (COD 4030810) in space group Pnma."]}, "run_times": {"this_property": ["HSE06 single point with band energies (6 atoms, 144 k-points, bands at 1 k-point): 7 s on 16 vCPUs (AMD EPYC).", "r²SCAN single point with independent-particle optics (6 atoms, 245 k-points, 41 bands, k·p interpolation between the k-points): 19 s on 4 vCPUs (AMD EPYC).", "r²SCAN single point with independent-particle optics (6 atoms, 245 k-points, 1 k-point for the optics, 22 empty bands): 4 s on 4 vCPUs (AMD EPYC).", "Together these used 3.4 vCPU-minutes."]}}